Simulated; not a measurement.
{"formula": "C6H8Cl2N4", "space_group": "C2/c", "property": "Bader charges", "method": {"name": "r²SCAN+rVV10, with Bader's analysis of the density", "program": "our DFT code", "known_error": "In our tests on over 100 crystals, our DFT code's and VASP's mean charges of an element differed by 0.01 e in the median, and by about 0.3 e at most, in perchlorates, where our DFT code's match a calculation with all the electrons."}, "notes": ["Sites are numbered by element in the order of the structure's list, and are given only where an element's atoms differ by 0.05 e or more.", "A Bader charge is not an oxidation state: in a salt it's usually smaller, and in an alloy it also counts how the atoms share the space.", "Our own script averages the atoms' charges, and gives any maximum of the density on a bond between two like atoms of a non-metal or metalloid to those atoms.", "The remaining notes are on the crystal's structure and ground state.", "In a crystal of molecules, the gap in r²SCAN+rVV10 was typically 35 to 45% narrower than by G₀W₀ in our tests."], "values": {"mean_charges_e": {"C": 0.33, "H": 0.36, "N": -0.85, "Cl": -0.76}, "charges_of_unlike_sites_e": {"C1": 0.05, "C2": 0.05, "C3": 0.48, "C4": 0.47, "H1": 0.54, "H2": 0.55, "H3": 0.18, "H4": 0.18}, "mean_basin_volumes_Å3": {"C": 9.9, "H": 3.9, "N": 12.6, "Cl": 34.9}}, "structure": {"cell": {"a": 12.875, "b": 10.919, "c": 6.598, "beta": 111.3}, "sites": [["C", "4e", 0, 0.0682, 0.25], ["C", "4e", 0, 0.2008, 0.25], ["C", "8f", 0.083, 0.2784, 0.2341], ["C", "8f", 0.0919, 0.0095, 0.7944], ["H", "8f", 0.0921, 0.4759, 0.2462], ["H", "8f", 0.099, 0.2077, 0.7917], ["H", "8f", 0.1623, 0.2579, 0.2199], ["H", "8f", 0.1794, 0.0104, 0.3357], ["N", "8f", 0.0493, 0.3932, 0.2382], ["N", "8f", 0.0554, 0.1248, 0.7777], ["Cl", "8f", 0.1747, 0.3676, 0.7942]], "relaxed_in": "r²SCAN+rVV10", "starting_structure": "a measured one from the Crystallography Open Database"}, "ground_state": {"method": "r²SCAN+rVV10", "program": "our DFT code", "energy_above_hull_meV_per_atom": 251, "magnetic_order": "none"}, "notes_on_the_results": {"notes": ["The basins leave out 2% of the cell, where the density is under 0.001 electrons per bohr³.", "The remaining notes are on the crystal's structure and ground state.", "Its volume ends 5% smaller than in the measured structure from which it began. The calculation leaves out thermal and zero-point expansion.", "Another structure of this formula, a measured one (COD 2005472) in space group C2/m, made of separate Cl and C₆H₈N₄ groups whose atoms are bonded differently, lies 67 meV per atom below the crystal."]}, "run_times": {"this_property": ["Our DFT code, r²SCAN+rVV10 single point with Bader charges (40 atoms, 96 k-points): 22 s on 16 vCPUs (Intel Xeon)."]}}